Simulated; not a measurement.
{"material": "amorphous SiO₂/largely crystalline HfO₂ with an oxide layer of 50% Dy and 50% Lu", "family": "dipole layers between amorphous silica and largely crystalline hafnia", "design": {"dopant": "Lu", "codopant": "Dy", "share": 50}, "added_cations_1e14_per_cm2": {"Dy": 3.63, "Lu": 3.63}, "method": "Learned potentials made this structure. NEP89 quenched the two films, and PET-MAD relaxed them, and then, with every mass set to 25 u, melted the middle of the stack at 5000 K, held it at 3200 K for 4.5 ps, cooled it to 1400 K in 9 ps and then to 100 K, and relaxed it. r²SCAN in our DFT code at 500 eV (PAW, Γ point, dipole correction) then relaxed it for up to 12 steps, towards 0.12 eV/Å. Atoms tagged 0 stayed where the potentials put them, and those tagged 2 moved as one body. The undoped stacks' and crystalline oxides' values were calculated beforehand in our DFT code, with the same PAW files. A threshold shift is the vacuum step of a blank, which is the same stack with a layer of HfO₂, less this stack's. The learned potential is poor for open 4f shells, so it melted Y in place of Dy, and only the DFT relaxation tells the two apart. There Dy is trivalent, with its 4f electrons held in the core, so their levels are left out of the gap.", "check_against_measurements": "This method missed its check: for six elements, differences between mean shifts were 0.32 V off, where 0.25 was allowed and predicting no change gives 0.44. That supports a large change's direction, and not its size. The other quantities are unchecked. Measured with Dy alone, in other stacks: about −0.25 V from a 1 nm cap, of which an unknown share reached the interface (Van Elshocht et al., Journal of Vacuum Science and Technology B 27, 209, 2009). No measured shift was compared for Lu.", "limits": "There is no silicon channel, gate metal or fixed charge, and the layer was put at the interface by hand. The potentials have no explicit long-range electrostatics. PET-MAD's energies favour large dipoles more than r²SCAN's do, so it probably exaggerates differences between layers. The slab's free faces can set its gap. The melt's height is fixed by an assumed volume for each oxide, which the added thickness mostly repeats.", "note": "This is one small glass. Its step scatters from glass to glass by 0.6 to 1.2 V, depending on the layer, so only the mean of many is a prediction. A state's shares are as our DFT code divides it among the atoms, and another division would give other shares.", "caution": "Some of these results are doubtful; see the notes after them.", "zero_of_the_shifts": "The blank only adds HfO₂ to HfO₂, which should shift nothing, yet its vacuum step lies 0.26 ± 0.05 V from that of the stack with no layer, for an unknown cause. So the zero of these shifts is unsure by about that much, and those from the blank were mostly more negative than the measured ones.", "threshold_shift_of_all_cells_V": {"mean": -0.386, "standard_error": 0.072, "cells": 128, "mean_from_the_stack_with_no_layer": -0.121}, "r2SCAN": {"vacuum_step_hafnia_less_silica_eV": -1.36, "slab_gap_eV": 4.201, "highest_filled_state_shares": {"O": 0.82, "Si": 0.01, "Hf": 0.0, "Lu": 0.13, "Dy": 0.03}, "lowest_empty_state_shares": {"O": 0.41, "Si": 0.0, "Hf": 0.58, "Lu": 0.0, "Dy": 0.01}, "threshold_shift_V": -0.43, "largest_force_left_eV_per_angstrom": 0.069, "dopants": {"Dy": {"effective_coordination_number": 5.23, "oxygen_bond_angstrom": 2.24, "share_of_its_oxygens_on_Si": 0.28, "share_of_its_oxygens_on_Hf": 0.72}, "Lu": {"effective_coordination_number": 5.35, "oxygen_bond_angstrom": 2.183, "share_of_its_oxygens_on_Si": 0.33, "share_of_its_oxygens_on_Hf": 0.56}}, "Si_O_Si_bridges": 41, "oxygens_on_one_Si": 14, "O_O_bonds": 0}, "structure_from_the_learned_potentials": {"cell_angstrom": [10.5, 10.5, 29.0], "elements": "O O Si O Si O Si O O O O Si O Si O O Si O O O O O O Si O O O O Si O O O Si Si Si O O Si O O Si O Si O O Si Si O O Si O Si Si O Si Si O O O O O O O O O O O Si O O Si Si Hf O O Hf O Hf Hf O O O O O O Hf O Hf O O O O O Hf Hf O Hf Hf O O Hf Hf O O Hf Hf Hf O O Hf O Hf O O O O O O Hf Hf O O O Hf O Hf O O O O O O O O O O O O Hf O O O Hf Hf O O Lu Lu O O O Lu O O O Dy Dy O Dy O O O Dy Lu", "tags": "11100011000100101010111111001111011110100100110001010000101110011011010122222211221222221121222212211121121121211122221212121121112111112112112111111111111111111111", "positions_angstrom": [[7.155, 2.778, 10.322], [3.564, 6.308, 9.674], [4.786, 7.528, 15.59], [10.055, 2.446, 8.976], [4.059, 4.326, 6.026], [10.076, 6.903, 7.817], [3.808, 7.951, 10.042], [0.063, 0.477, 13.586], [9.13, 8.247, 5.939], [6.52, 6.773, 7.781], [8.006, 0.011, 5.871], [3.573, 8.837, 13.071], [5.602, 4.932, 5.96], [1.937, 6.441, 5.718], [1.258, 7.357, 9.751], [5.473, 0.71, 6.608], [7.437, 6.607, 14.282], [7.048, 4.171, 8.012], [7.476, 6.87, 12.656], [9.766, 10.467, 7.724], [8.819, 0.646, 10.26], [5.386, 8.109, 9.714], [3.163, 9.358, 9.386], [3.118, 0.507, 9.402], [4.89, 4.03, 9.643], [9.494, 5.976, 11.27], [3.003, 5.303, 5.18], [2.064, 6.485, 7.343], [1.146, 10.239, 14.526], [7.116, 5.11, 14.743], [2.081, 4.053, 9.53], [3.904, 4.013, 14.195], [3.913, 1.186, 6.452], [8.0, 6.474, 11.134], [6.539, 4.085, 9.606], [4.842, 9.918, 12.933], [3.774, 7.709, 14.255], [9.46, 9.825, 6.234], [6.988, 5.356, 10.493], [7.665, 1.368, 8.065], [1.809, 9.397, 5.975], [7.898, 7.695, 9.99], [6.841, 5.403, 6.957], [6.835, 9.361, 7.984], [0.626, 8.81, 15.065], [0.974, 2.747, 9.86], [6.793, 7.977, 8.839], [0.389, 10.054, 5.45], [3.007, 0.001, 5.743], [5.122, 0.728, 11.898], [3.948, 2.685, 5.734], [3.541, 4.763, 9.085], [1.074, 7.456, 8.178], [0.328, 6.162, 5.413], [9.141, 1.09, 8.74], [9.542, 6.713, 6.291], [4.731, 8.875, 16.524], [3.537, 4.511, 7.506], [4.348, 0.771, 10.472], [6.731, 0.611, 11.76], [0.483, 3.442, 11.226], [3.166, 1.264, 7.898], [1.465, 8.93, 7.538], [1.678, 5.753, 13.075], [3.452, 8.076, 11.647], [2.218, 7.992, 5.213], [2.407, 9.808, 13.577], [7.895, 1.626, 11.196], [8.254, 5.712, 6.178], [1.798, 1.332, 9.962], [6.946, 0.243, 7.114], [3.646, 2.404, 13.845], [9.788, 8.777, 23.383], [2.784, 2.279, 21.814], [8.033, 4.683, 23.81], [8.036, 0.869, 22.294], [9.782, 2.282, 21.811], [4.535, 0.869, 22.298], [4.475, 5.19, 18.348], [8.147, 1.12, 20.014], [2.784, 7.527, 21.798], [1.036, 9.921, 23.815], [10.044, 1.282, 17.998], [8.039, 9.926, 23.816], [9.786, 5.0, 21.995], [6.286, 8.778, 23.387], [6.284, 10.254, 22.005], [1.038, 6.115, 22.278], [0.975, 6.418, 20.103], [10.068, 9.029, 17.796], [4.532, 9.925, 23.82], [2.622, 9.158, 18.171], [9.791, 7.528, 21.795], [2.786, 3.533, 23.396], [6.285, 3.536, 23.391], [8.034, 2.24, 23.767], [2.767, 2.617, 19.672], [9.784, 3.534, 23.393], [9.787, 10.254, 21.999], [4.289, 6.042, 16.096], [4.279, 10.377, 18.406], [9.714, 7.783, 19.666], [4.537, 2.238, 23.771], [4.542, 6.364, 20.157], [6.317, 7.604, 19.74], [1.036, 0.868, 22.293], [1.105, 5.218, 18.394], [4.682, 8.872, 19.661], [1.036, 7.479, 23.753], [9.764, 2.53, 19.68], [1.036, 4.677, 23.811], [1.052, 10.364, 18.519], [1.023, 3.714, 19.888], [8.066, 6.396, 20.14], [6.286, 5.001, 21.99], [8.039, 7.485, 23.749], [6.281, 2.28, 21.811], [2.788, 4.998, 21.997], [2.753, 7.806, 19.724], [8.036, 6.118, 22.276], [4.799, 2.07, 12.711], [4.537, 4.682, 23.811], [9.798, 6.491, 18.077], [2.786, 8.776, 23.386], [1.005, 1.128, 20.16], [0.55, 2.503, 16.421], [1.032, 2.234, 23.768], [2.68, 1.211, 18.192], [8.096, 3.648, 19.578], [4.451, 1.079, 20.08], [6.288, 7.531, 21.797], [1.308, 0.638, 15.909], [0.918, 8.94, 19.994], [1.17, 6.144, 16.263], [1.364, 3.725, 15.09], [7.856, 10.075, 15.807], [4.539, 7.484, 23.749], [5.999, 0.706, 17.757], [10.264, 7.568, 16.235], [2.786, 10.252, 22.002], [6.794, 1.867, 14.835], [7.899, 8.808, 19.33], [4.536, 6.117, 22.276], [2.442, 5.382, 14.781], [10.131, 3.854, 17.742], [8.733, 2.132, 12.455], [6.268, 2.425, 19.562], [0.982, 5.716, 11.098], [6.261, 7.598, 14.897], [4.144, 1.684, 15.222], [4.479, 3.712, 19.762], [8.542, 0.895, 14.279], [2.675, 3.943, 17.912], [2.805, 6.433, 18.331], [6.031, 3.877, 17.615], [7.983, 5.107, 18.077], [5.791, 3.616, 15.403], [9.611, 2.428, 15.191], [8.179, 10.446, 17.902], [8.798, 7.023, 15.091], [6.183, 6.446, 18.142], [2.261, 2.041, 13.195], [5.715, 0.109, 15.395], [0.322, 2.684, 13.208]]}, "structure_after_r2SCAN": {"cell_angstrom": [10.5, 10.5, 29.0], "elements": "O O Si O Si O Si O O O O Si O Si O O Si O O O O O O Si O O O O Si O O O Si Si Si O O Si O O Si O Si O O Si Si O O Si O Si Si O Si Si O O O O O O O O O O O Si O O Si Si Hf O O Hf O Hf Hf O O O O O O Hf O Hf O O O O O Hf Hf O Hf Hf O O Hf Hf O O Hf Hf Hf O O Hf O Hf O O O O O O Hf Hf O O O Hf O Hf O O O O O O O O O O O O Hf O O O Hf Hf O O Lu Lu O O O Lu O O O Dy Dy O Dy O O O Dy Lu", "tags": "11100011000100101010111111001111011110100100110001010000101110011011010122222211221222221121222212211121121121211122221212121121112111112112112111111111111111111111", "positions_angstrom": [[6.99, 2.707, 10.24], [3.56, 6.322, 9.59], [4.535, 7.476, 15.458], [10.055, 2.446, 8.976], [4.059, 4.326, 6.026], [10.076, 6.903, 7.817], [3.8, 7.945, 9.971], [-0.179, 0.401, 13.257], [9.13, 8.247, 5.939], [6.52, 6.773, 7.781], [8.006, 0.011, 5.871], [3.401, 8.846, 12.928], [5.602, 4.932, 5.96], [1.937, 6.441, 5.718], [1.241, 7.371, 9.746], [5.473, 0.71, 6.608], [7.152, 6.51, 14.135], [7.048, 4.171, 8.012], [7.248, 6.873, 12.548], [9.766, 10.467, 7.724], [8.762, 0.645, 10.248], [5.382, 8.116, 9.694], [3.146, 9.357, 9.346], [3.091, 0.499, 9.368], [4.84, 4.031, 9.643], [9.402, 5.988, 11.342], [3.003, 5.303, 5.18], [2.064, 6.485, 7.343], [0.871, 10.142, 14.21], [6.832, 5.006, 14.557], [2.061, 4.053, 9.49], [3.634, 3.922, 14.044], [3.913, 1.186, 6.452], [7.918, 6.464, 11.104], [6.475, 4.071, 9.566], [4.672, 9.941, 12.845], [3.558, 7.811, 14.167], [9.46, 9.825, 6.234], [6.965, 5.319, 10.444], [7.665, 1.368, 8.065], [1.809, 9.397, 5.975], [7.893, 7.689, 9.979], [6.841, 5.403, 6.957], [6.835, 9.361, 7.984], [0.304, 8.709, 14.682], [0.975, 2.757, 9.83], [6.793, 7.977, 8.839], [0.389, 10.054, 5.45], [3.007, 0.001, 5.743], [5.047, 0.731, 11.827], [3.948, 2.685, 5.734], [3.514, 4.772, 9.071], [1.074, 7.456, 8.178], [0.328, 6.162, 5.413], [9.141, 1.09, 8.74], [9.542, 6.713, 6.291], [4.529, 8.797, 16.425], [3.537, 4.511, 7.506], [4.359, 0.767, 10.374], [6.667, 0.58, 11.772], [0.419, 3.486, 11.148], [3.166, 1.264, 7.898], [1.465, 8.93, 7.538], [1.607, 5.857, 12.97], [3.421, 8.024, 11.556], [2.218, 7.992, 5.213], [2.164, 9.772, 13.287], [7.778, 1.622, 11.117], [8.254, 5.712, 6.178], [1.78, 1.332, 9.941], [6.946, 0.243, 7.114], [3.41, 2.325, 13.65], [9.433, 8.71, 23.019], [2.429, 2.212, 21.45], [7.678, 4.616, 23.446], [7.681, 0.802, 21.931], [9.427, 2.214, 21.448], [4.18, 0.802, 21.934], [4.145, 5.123, 18.036], [7.802, 1.067, 19.664], [2.429, 7.46, 21.434], [0.681, 9.854, 23.451], [9.723, 1.206, 17.686], [7.684, 9.858, 23.452], [9.431, 4.933, 21.631], [5.931, 8.711, 23.023], [5.929, 10.187, 21.642], [0.682, 6.048, 21.914], [0.618, 6.355, 19.768], [9.741, 8.967, 17.476], [4.177, 9.858, 23.457], [2.288, 9.088, 17.826], [9.436, 7.46, 21.431], [2.431, 3.466, 23.032], [5.93, 3.469, 23.027], [7.678, 2.172, 23.403], [2.42, 2.543, 19.328], [9.429, 3.466, 23.03], [9.432, 10.187, 21.636], [3.962, 5.994, 15.879], [3.944, 10.309, 18.067], [9.37, 7.715, 19.333], [4.182, 2.17, 23.407], [4.224, 6.301, 19.804], [5.976, 7.552, 19.379], [0.681, 0.801, 21.93], [0.751, 5.156, 18.078], [4.33, 8.818, 19.346], [0.68, 7.412, 23.39], [9.414, 2.484, 19.333], [0.681, 4.61, 23.448], [0.721, 10.287, 18.199], [0.685, 3.645, 19.56], [7.707, 6.331, 19.771], [5.931, 4.934, 21.626], [7.683, 7.418, 23.385], [5.926, 2.213, 21.447], [2.432, 4.93, 21.634], [2.422, 7.751, 19.384], [7.681, 6.051, 21.912], [4.67, 2.087, 12.592], [4.182, 4.615, 23.448], [9.472, 6.424, 17.763], [2.43, 8.709, 23.022], [0.672, 1.063, 19.818], [0.339, 2.399, 16.2], [0.676, 2.167, 23.404], [2.319, 1.155, 17.832], [7.756, 3.593, 19.206], [4.087, 1.018, 19.728], [5.933, 7.463, 21.433], [1.028, 0.509, 15.607], [0.588, 8.87, 19.664], [0.865, 6.084, 16.023], [1.073, 3.651, 14.83], [7.586, 9.908, 15.513], [4.184, 7.417, 23.385], [5.69, 0.644, 17.453], [9.992, 7.524, 15.951], [2.43, 10.185, 21.638], [6.609, 1.737, 14.711], [7.564, 8.752, 18.998], [4.181, 6.049, 21.913], [2.209, 5.293, 14.66], [9.798, 3.776, 17.423], [8.548, 2.238, 12.354], [5.928, 2.355, 19.18], [0.881, 5.718, 11.047], [5.998, 7.496, 14.764], [3.903, 1.573, 15.01], [4.118, 3.642, 19.422], [8.302, 0.75, 14.015], [2.314, 3.866, 17.54], [2.468, 6.35, 18.037], [5.71, 3.795, 17.327], [7.66, 5.056, 17.698], [5.536, 3.456, 15.156], [9.402, 2.243, 14.988], [7.868, 10.388, 17.602], [8.504, 6.869, 14.954], [5.844, 6.389, 17.78], [2.073, 1.952, 12.932], [5.471, -0.016, 15.159], [0.112, 2.617, 13.062]]}, "notes_on_the_results": {"known_limit": "Where our DFT code holds a lanthanide's 4f shell in the core, it uses pslibrary's PAW files with an added f projector. That projector was set by agreement with VASP, so a repeat in VASP isn't wholly independent. "}, "run_times": ["melt and quench of 2 cells with the learned potential PET-MAD, 64 runs (164 atoms): 3,044 to 5,144 s each on 4 vCPUs (AMD EPYC).", "r²SCAN relaxation in our DFT code, 128 runs (164 atoms): 127 to 1,263 s each on 16 vCPUs (AMD EPYC, Intel Xeon).", "HSE06 single point in our DFT code, 4 runs (164 atoms): 567 to 900 s each on 16 vCPUs (AMD EPYC)."]}